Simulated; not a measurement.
{"formula": "NpCu4Al8", "space_group": "I4/mmm", "property": "altermagnetism and spin splitting", "method": {"name": "r²SCAN", "program": "dft", "known_error": "Its classing of a given order agreed with a second analysis for all 137 antiferromagnets in our tests, so it is as sure as the calculated order and structure."}, "notes": ["These values belong to the calculated collinear order, which may well not be the real one, and another order would have others.", "The values leave out spin–orbit coupling.", "The remaining notes are on the crystal's structure and ground state.", "A partly filled 5f shell has several states in r²SCAN, and a calculation can end in one that is up to 0.1 eV per atom above the lowest, with another gap and another ranking of the magnetic orders. In our tests, r²SCAN's volumes for metals with moments on uranium, plutonium or americium ran from 6% too small to 15% too large.", "The moments on neptunium are the spins alone, without the orbital moment, which opposes the spin and is usually as large or larger. The real moments on neptunium, and their order, may be quite different, and in many such metals they vanish.", "DFT can miss strong correlation in the 5f bands of neptunium, so the real states at the Fermi level may be quite different.", "r²SCAN can give a metal moments that are too large, or that the real one lacks, and can choose the wrong order."], "values": {"is_altermagnet": false, "largest_spin_moment_within_a_sphere_μB": 3.68}, "structure": {"cell": {"a": 8.779, "c": 5.072}, "sites": [["Np", "2a", 0, 0, 0], ["Cu", "8f", 0.25, 0.25, 0.25], ["Al", "8i", 0.3477, 0, 0], ["Al", "8j", 0.2803, 0.5, 0]], "relaxed_in": "r²SCAN", "starting_structure": "a calculated one from the Materials Project"}, "ground_state": {"method": "r²SCAN", "program": "dft", "energy_above_hull_meV_per_atom": 0, "magnetic_order": "antiferromagnetic"}, "notes_on_the_results": {"notes": ["In the calculated order, spins are opposed in all of the Np–Np pairs at 5.07 Å and in half at 6.71 Å. The real crystal's pattern can be another.", "It isn't an altermagnet, since a translation takes one spin's atoms to the other's, which makes the two spins' bands the same at every k-point. None of the orders that were searched is one."]}}